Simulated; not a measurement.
{"formula": "La3Pd3Al", "space_group": "Cmcm", "property": "electric field gradients and quadrupole couplings", "method": {"name": "r²SCAN", "program": "our DFT code", "known_error": "In our tests on 74 crystals, 83 quadrupole couplings of various elements lay typically 10% from the measured ones, and within 25% four times in five, though small ones can be far off."}, "notes": ["The gradients are for atoms at rest. Vzz is the tensor's principal value of largest size. A coupling is the size of eQVzz/h, for the isotope's tabulated quadrupole moment Q (Stone, IAEA, INDC(NDS)-0833, 2021). A site's number counts its element's sites in the structure's order."], "caution": "Some of these results are doubtful; see the notes after them.", "values": {"sites": {"La1": {"Vzz_1e21_V_per_m2": 4.74, "asymmetry": 0.91, "isotope": "139La", "quadrupole_coupling_size_MHz": 23.6, "highest_NQR_line_MHz": 4.6}, "La2": {"Vzz_1e21_V_per_m2": 10.1, "asymmetry": 0.4, "isotope": "139La", "quadrupole_coupling_size_MHz": 50.4, "highest_NQR_line_MHz": 10.6}, "Pd1": {"Vzz_1e21_V_per_m2": 9.23, "asymmetry": 0.31, "isotope": "105Pd", "quadrupole_coupling_size_MHz": 147, "highest_NQR_line_MHz": 43.4}, "Pd2": {"Vzz_1e21_V_per_m2": 10.7, "asymmetry": 0.32, "isotope": "105Pd", "quadrupole_coupling_size_MHz": 171, "highest_NQR_line_MHz": 50.2}, "Al": {"Vzz_1e21_V_per_m2": 1.11, "asymmetry": 0.42, "Vzz_axis": "at 77° to its shortest bond (to Pd)", "isotope": "27Al", "quadrupole_coupling_size_MHz": 3.92, "highest_NQR_line_MHz": 1.14}}}, "structure": {"cell": {"a": 4.242, "b": 10.913, "c": 14.579}, "sites": [["La", "4c", 0, 0.0068, 0.25], ["La", "8f", 0, 0.2834, 0.1025], ["Pd", "4c", 0, 0.7232, 0.25], ["Pd", "8f", 0, 0.4332, 0.5896], ["Al", "4a", 0, 0, 0]], "relaxed_in": "r²SCAN", "starting_structure": "a calculated one from the Alexandria database"}, "ground_state": {"method": "r²SCAN", "program": "our DFT code", "energy_above_hull_meV_per_atom": 32, "magnetic_order": "none"}, "notes_on_the_results": {"notes": ["By Löwdin's projections, Al's p orbital along the axis of Vzz holds 0.79 electrons, and the two across it 0.78 each on average. These counts move charge from anions to cations, so they compare only between sites with like neighbours, and to about 0.03 electron. In our tests an imbalance of under 0.2 electron followed the gradient poorly.", "The gradient at Pd1 and Pd2 is what is left of large parts that cancel. In our repeats of gradients over 0.3 × 10²¹ V/m² that passed our other checks, our DFT code's and VASP's sizes differed by over a quarter at 3 of 36 sites of Pd and 12 of 55 of Pt.", "At La1, La2, Pd1 and Pd2, a coarser mesh of k-points may change the gradient by up to a quarter, or by 0.04 × 10²¹ V/m² where it is small.", "Where the asymmetry is near 1, Vzz's sign and axis say little."]}, "run_times": {"this_property": ["Our DFT code, r²SCAN single point with electric field gradients, 2 runs (14 atoms): 17 s (288 k-points) and 30 s (648 k-points) on 16 vCPUs (AMD EPYC).", "Our DFT code, r²SCAN single point (14 atoms, 288 k-points): 21 s on 16 vCPUs (AMD EPYC).", "Together these used 18 vCPU-minutes."]}}